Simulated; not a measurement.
{"material": "amorphous In₄₀Ga₃₂Zn₂₈ oxide", "nominal_atomic_percent": {"Ga": 13.56, "In": 16.95, "O": 57.63, "Zn": 11.86}, "how_its_cells_were_made": "The learned potential PET-MAD-S 1.6 cooled 6 melts of about 98 atoms (starting temperature 3000 to 3400 K) at 67 to 75 K/ps, with its pressure corrected to DFT's, to 45% of their starting temperature, and then to 300 K in a few ps. VASP, in r²SCAN+rVV10 without spin, then relaxed each glass's atoms and volume at 0 K. Springs kept the hot anions from pairing. So fast a quench leaves more disorder than a real glass has, and the composition may really crystallise or unmix.", "cell": "Number 3 of 6. One cell's values scatter about the glass's.", "atoms_in_the_cell": {"Ga": 13, "In": 17, "O": 56, "Zn": 11}, "structure": {"method": "A learned potential's quench, last relaxed in r²SCAN+rVV10 by our DFT code.", "cubic_cell_side_angstrom": 10.702, "positions_angstrom": {"Ga": [[10.59, 8.73, 7.41], [2.66, 9.03, 4.17], [10.58, 5.66, 6.45], [8.73, 2.14, 4.74], [8.07, 1.88, 10.09], [5.18, 7.77, 9.87], [6.72, 1.19, 7.06], [2.08, 3.49, 8.43], [2.44, 9.27, 9.03], [1.67, 1.07, 10.15], [7.84, 3.96, 7.04], [5.54, 2.53, 1.22], [8.7, 7.17, 1.51]], "In": [[3.47, 0.75, 6.25], [5.2, 5.8, 1.93], [1.48, 3.23, 5.37], [10.33, 1.91, 2.15], [10.22, 1.26, 7.86], [7.58, 4.75, 3.5], [10.46, 4.42, 10.32], [2.68, 3.91, 0.84], [5.96, 7.97, 4.57], [4.67, 0.59, 9.37], [9.94, 7.84, 4.27], [7.03, 5.18, 10.1], [4.79, 9.6, 1.38], [4.79, 5.37, 6.56], [8.15, 10.2, 1.93], [5.63, 0.44, 3.91], [2.44, 6.15, 4.07]], "O": [[3.49, 10.12, 2.91], [5.94, 5.98, 3.96], [6.31, 4.54, 7.89], [7.33, 0.89, 5.29], [8.9, 0.46, 9.31], [0.16, 7.44, 6.12], [6.14, 2.02, 10.16], [5.07, 1.76, 7.59], [9.8, 6.32, 0.21], [4.24, 1.8, 4.62], [3.62, 4.65, 8.13], [8.5, 3.72, 10.09], [5.99, 3.63, 2.65], [4.67, 7.54, 0.93], [8.87, 5.48, 7.08], [6.41, 9.25, 2.92], [3.79, 7.63, 4.58], [5.75, 9.59, 10.1], [5.02, 9.86, 5.41], [9.15, 3.3, 3.28], [5.14, 4.37, 0.16], [1.15, 0.97, 1.16], [1.3, 7.85, 3.59], [3.26, 5.14, 2.44], [1.27, 1.96, 3.74], [8.99, 8.27, 8.23], [1.09, 4.94, 7.55], [0.99, 8.03, 8.79], [3.61, 7.69, 8.9], [9.43, 0.6, 3.68], [2.13, 2.23, 7.01], [9.34, 8.63, 2.53], [10.22, 2.26, 5.93], [6.83, 10.09, 7.57], [0.56, 3.82, 1.5], [5.9, 0.78, 1.85], [7.53, 3.59, 5.28], [1.95, 10.24, 5.35], [8.39, 8.73, 0.29], [1.1, 10.68, 8.77], [3.1, 2.33, 9.73], [5.76, 7.21, 6.63], [1.8, 4.9, 10.01], [0.47, 2.62, 9.27], [8.04, 8.09, 5.35], [8.06, 2.28, 7.75], [3.41, 4.56, 5.17], [9.2, 6.13, 3.2], [3.69, 10.09, 7.85], [10.04, 10.24, 6.49], [3.74, 2.46, 1.82], [6.68, 6.99, 9.23], [3.14, 10.3, 10.51], [0.62, 5.05, 4.76], [7.26, 5.95, 1.39], [8.55, 1.38, 1.13]], "Zn": [[2.31, 6.26, 8.7], [4.97, 3.44, 8.94], [7.66, 7.13, 7.31], [2.56, 1.07, 2.57], [8.15, 9.86, 6.03], [4.29, 3.49, 3.7], [5.13, 8.99, 7.17], [10.51, 4.75, 2.97], [0.31, 0.44, 4.87], [7.74, 9.55, 9.31], [9.94, 7.93, 9.92]]}}, "density": {"method": "The volume that VASP's r²SCAN+rVV10 gave after the learned potential's quench.", "known_error": "It was 4% from the measured density (root mean square) in 45 oxide glasses and dense films.", "g_per_cm3": 6.06}, "thermal_conductivity": {"method": "Calculated by the harmonic theory of Allen and Feldman, in r²SCAN+rVV10 without spin, by our plane-wave PAW DFT code. That relaxed the cell's atoms again at its volume, to 0.003 eV/Å, and found its force constants by perturbation theory, at 500 eV and Γ. They were interpolated to 4×4×4 wavevectors, with the long-ranged forces of the Born charges. A mode's diffusivity sums its couplings to the others by the heat flux, and we gave that sum's delta function a Gaussian's standard deviation of 1 meV, which is four spacings of the lower half of the modes. The modes have Bose–Einstein statistics, and the structure is frozen at every temperature. Anharmonicity, the long free paths of sound waves, any electrons' heat and a film's interfaces are left out.", "known_error": "It usually reads low, and it failed its check on films. For about 55 bulk oxide glasses at room temperature, it gave a median 0.8 of the measured value, and 0.65 to 1.1 for eight in ten. About a quarter of those were measured as diffusivities, which we multiplied by our own heat capacities. For 19 oxide and nitride films the median was 0.8 too, but that range was 0.5 to 1.6, and it predicted the changes between one laboratory's films no better than assuming none. In–Zn and In–Ga–Zn oxides read 0.45 to 0.75, and no oxide of Hf or Zr could be checked. Other temperatures are nearly unchecked, and the cold values can be much lower still, as Si₃N₄'s was at 100 K.", "at_300_k_w_per_m_k": 0.795, "along_x_y_and_z_at_300_k_w_per_m_k": [0.758, 0.83, 0.796], "by_temperature_w_per_m_k": {"100 K": 0.451, "150 K": 0.591, "200 K": 0.686, "250 K": 0.75, "300 K": 0.795, "400 K": 0.848, "500 K": 0.877, "600 K": 0.894}}, "dielectric_response": {"method": "Perturbation theory in r²SCAN+rVV10 by our DFT code, on a shifted 2×2×2 mesh, with the ions' part from the harmonic modes at Γ. One soft mode can dominate that part in a cell.", "known_error": "These weren't themselves checked against measurements. In 356 oxide cells both constants were a median 2% above those of a method in VASP, whose static constant erred by about 25% against measured oxides. That one was 1.6 to 1.8 times too high for five of nine films with much La or Zr, and only 0.4 to 0.6 of the four highest measured constants, those of Nb₂O₅, SrTa₂O₆, LaLuO₃ and a bismuth borate.", "electronic_dielectric_constant": 4.15, "static_dielectric_constant": 13.9, "mean_born_charges_e": {"Ga": 2.92, "In": 3.23, "O": -2.08, "Zn": 2.17}}, "run_times": ["r²SCAN+rVV10 relaxation, perturbation theory with a field and Allen–Feldman sums in our DFT code (97 atoms): 656 s on 16 vCPUs (AMD EPYC)."]}